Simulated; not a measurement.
{"material": "amorphous Sb₃₈As₂₀Te₄₂", "family": "infrared chalcogenide glasses", "design": {"base": "Te", "second": "As", "second_percent": 20, "third": "Sb", "third_percent": 38, "fourth": null, "fourth_percent": 0}, "nominal_atomic_percent": {"As": 20.0, "Sb": 38.0, "Te": 42.0}, "method": "One cell of this glass, which learned potentials quenched from the melt and DFT then relaxed. One cell's values scatter about the glass's. The melts were cooled under a load, which was chosen to bring six trial glasses near their measured densities. So fast a quench leaves more disorder than a real glass has, and the composition may really crystallise or unmix. VASP then calculated the cells in r²SCAN+rVV10 at one k-point, without spin. A cell counts as relaxed if no force is over 0.15 eV/Å. A learned potential proposes how the ions follow a strain or a field, and directions in which it slides are pinned. That can leave one cell's modulus a fifth too high. The moduli are Voigt's averages, an upper bound. Neighbours are counted within 0.4 Å of the sum of their covalent radii but not across four-membered rings, and their means are over the atoms. The mean bond length averages each kind of bond's median. The formation energy is from the elements' crystals and molecules, whose runs had their own cutoff and k-meshes, with no correction. The electrons' responses are plain r²SCAN's. The spectrum is of independent electrons on a finer mesh, with the empty bands raised by HSE06's shift. Tauc's line is fitted where α is 100,000 to 400,000 per cm. The index is at 1550 nm, from that spectrum alone. The index leaves out the defects' absorption, below the Tauc gap or under 0.25 eV in r²SCAN. A nearly gapless cell's index can be a fifth from the others'.", "check_against_measurements": {"summary": "Against measurements on chalcogenide films and glasses, this method's mean error, and its root-mean-square error in a change, were: density 3% low and 4% (32 cases, and 1 with no value); Young's modulus 14% low and 20% (32 cases); index 7% high and 11% (18 cases); dielectric constant κ 4% high and 24% (8 cases, and 2 with no value); Tauc gap 22% low and 29% (27 cases). Over amorphous materials of all sorts, they were 1% high and 2% for 50 bond lengths, and 1% high and 13% for 53 coordination numbers. Between like materials the Tauc gap did no better than predicting no change. There were too few cases to judge dielectric constant κ. No formation energy or thermal conductivity was compared.", "properties": {"density": {"bar": "met", "least_change_taken_as_resolved": "10%"}, "Young's modulus": {"bar": "missed, with an error in a change of 20%, against a bar of 13% and 44% for predicting no change", "least_change_taken_as_resolved": "22%"}, "refractive index": {"bar": "missed, with an error in a change of 11%, against a bar of 3.5% and 22% for predicting no change", "least_change_taken_as_resolved": "13%"}, "mean bond length": {"bar": "missed, with an error in a change of 2.7% among films, against a bar of 2% and 22% for predicting no change", "least_change_taken_as_resolved": "4%"}, "mean coordination number": {"bar": "missed, with an error in a change of 13% (15% among films), against a bar of 10% and 69% for predicting no change", "least_change_taken_as_resolved": "17%"}}, "failed": {"Tauc gap, between like materials": "an error in a change of 29%, against a bar of 9% and 24% for predicting no change"}}, "atoms_in_the_cell": {"As": 20, "Sb": 38, "Te": 42}, "density_g_per_cm3": 5.764, "youngs_modulus_gpa": 22.162, "mean_coordination": 2.78, "mean_bond_length_angstrom": 2.811, "formation_energy_ev_per_atom": 0.054, "refractive_index": 5.085, "tauc_gap_ev": 0.61, "bulk_modulus_gpa": 18.464, "shear_modulus_gpa": 8.524, "hse06_gap_between_levels_at_gamma_ev": 0.312, "failures": ["It gave no response to a field. Its gap in r²SCAN is under 0.25 eV, which is too narrow for a finite field."], "structure_from_the_learned_potential": {"cubic_cell_side_angstrom": 14.644, "positions_angstrom": {"As": [[13.476, 2.776, 14.51], [5.838, 2.092, 13.328], [11.798, 0.85, 3.077], [6.947, 11.96, 2.602], [4.186, 5.47, 12.379], [10.982, 12.386, 11.848], [6.373, 4.92, 2.791], [7.322, 8.746, 4.182], [4.663, 2.248, 0.828], [11.644, 0.107, 12.141], [10.27, 14.261, 8.585], [10.362, 10.799, 4.005], [1.754, 10.821, 5.171], [2.232, 6.889, 9.576], [10.934, 12.025, 9.384], [13.319, 11.413, 0.075], [4.471, 4.646, 1.275], [12.914, 12.681, 6.118], [11.155, 14.397, 6.236], [10.444, 9.33, 2.033]], "Sb": [[2.469, 8.562, 7.469], [13.379, 11.222, 12.026], [6.603, 2.407, 10.01], [10.632, 7.628, 10.963], [2.072, 4.181, 2.482], [14.365, 7.99, 1.673], [12.679, 12.167, 3.509], [6.525, 0.311, 6.368], [5.711, 14.402, 2.071], [8.489, 10.531, 0.673], [6.502, 7.712, 6.508], [13.36, 6.32, 8.982], [0.869, 13.444, 5.768], [12.202, 1.096, 9.706], [1.454, 4.418, 6.97], [11.191, 9.782, 6.441], [7.664, 0.425, 14.561], [3.845, 7.835, 13.588], [0.175, 13.81, 11.85], [6.586, 4.885, 13.447], [12.307, 4.974, 0.784], [5.371, 7.433, 2.86], [9.262, 7.198, 3.155], [10.205, 3.488, 10.002], [14.172, 6.388, 12.175], [2.118, 1.395, 8.977], [2.926, 12.356, 8.638], [9.073, 13.188, 3.65], [5.545, 11.168, 4.814], [10.679, 3.088, 4.023], [8.391, 11.125, 9.548], [5.666, 3.921, 5.179], [14.281, 1.769, 2.948], [5.418, 11.236, 14.369], [4.847, 6.373, 9.955], [11.27, 1.366, 0.492], [4.302, 14.549, 12.217], [0.387, 1.971, 5.714]], "Te": [[4.515, 3.826, 8.71], [1.638, 8.461, 11.595], [9.669, 3.682, 1.169], [3.333, 10.692, 3.009], [14.129, 9.825, 4.322], [5.029, 9.831, 11.929], [7.99, 12.545, 6.455], [8.817, 9.524, 11.925], [3.503, 13.312, 0.194], [7.039, 12.939, 12.753], [0.185, 3.551, 9.343], [1.0, 10.138, 0.325], [4.05, 6.27, 5.661], [0.804, 5.884, 0.011], [4.241, 13.682, 5.23], [9.2, 1.014, 11.776], [8.002, 5.362, 6.233], [11.414, 7.344, 5.011], [2.153, 1.857, 11.798], [5.283, 14.575, 9.276], [14.603, 6.788, 6.455], [7.605, 1.43, 3.807], [13.036, 4.677, 3.582], [10.077, 12.882, 0.765], [2.516, 12.168, 11.533], [14.478, 14.108, 8.894], [0.662, 10.605, 8.301], [8.527, 2.407, 7.897], [12.554, 9.048, 9.36], [2.141, 2.0, 0.338], [3.149, 2.267, 4.336], [8.97, 8.835, 7.987], [4.784, 10.249, 8.209], [12.198, 8.087, 13.299], [10.922, 5.424, 7.949], [6.75, 7.712, 0.32], [12.283, 3.911, 12.435], [1.733, 7.109, 3.429], [7.985, 5.252, 10.955], [0.896, 13.784, 2.96], [14.167, 13.883, 0.134], [12.145, 2.188, 6.574]]}}, "structure_relaxed_by_dft": {"cubic_cell_side_angstrom": 14.901, "positions_angstrom": {"As": [[13.746, 2.748, 14.572], [6.022, 2.234, 13.59], [12.076, 0.806, 2.984], [7.026, 12.302, 2.721], [4.517, 5.567, 12.728], [11.188, 12.553, 11.803], [6.542, 5.05, 3.003], [7.413, 8.929, 4.33], [4.9, 2.422, 0.871], [11.839, 0.003, 12.092], [10.428, 14.361, 8.526], [10.636, 11.08, 4.158], [1.788, 10.927, 5.215], [2.351, 7.058, 9.913], [11.118, 12.126, 9.343], [13.401, 11.493, 14.738], [4.627, 4.807, 1.467], [13.212, 12.868, 6.125], [11.39, 14.544, 6.228], [10.482, 9.554, 2.241]], "Sb": [[2.615, 8.795, 7.823], [13.644, 11.476, 12.032], [6.72, 2.467, 10.142], [10.715, 7.765, 10.913], [2.28, 4.109, 2.659], [14.582, 8.214, 1.797], [12.97, 12.409, 3.504], [6.594, 0.358, 6.428], [5.868, 14.815, 2.062], [8.454, 10.77, 0.959], [6.474, 7.976, 6.653], [13.718, 6.477, 9.041], [1.004, 13.522, 5.886], [12.333, 0.964, 9.654], [1.368, 4.389, 6.839], [11.34, 9.977, 6.634], [7.839, 0.419, 14.726], [4.264, 7.833, 14.155], [0.06, 14.107, 12.118], [6.99, 4.842, 13.645], [12.459, 4.873, 0.566], [5.511, 7.546, 3.015], [9.423, 7.39, 3.441], [10.439, 3.405, 10.283], [14.463, 6.568, 12.383], [2.246, 1.663, 9.299], [2.9, 12.66, 8.965], [9.215, 13.414, 3.817], [5.574, 11.367, 4.837], [10.747, 3.054, 3.737], [8.547, 11.297, 9.668], [5.78, 4.087, 5.435], [14.531, 1.814, 2.995], [5.47, 11.549, 14.639], [4.983, 6.56, 10.292], [11.729, 1.042, 0.323], [4.315, 0.03, 12.438], [0.101, 1.971, 5.809]], "Te": [[4.604, 3.993, 8.991], [1.738, 8.508, 12.026], [9.826, 3.247, 0.908], [3.31, 10.982, 3.021], [14.348, 10.049, 4.424], [4.979, 9.918, 12.35], [7.992, 12.785, 6.511], [8.987, 9.713, 11.99], [3.627, 13.699, 0.277], [7.109, 13.139, 12.97], [0.211, 3.66, 9.351], [0.853, 10.311, 0.252], [4.113, 6.398, 5.732], [0.449, 5.915, 0.087], [4.363, 13.939, 5.124], [9.414, 1.098, 11.986], [7.939, 5.59, 6.738], [11.53, 7.476, 5.311], [2.205, 1.993, 12.1], [5.306, 0.025, 9.45], [14.899, 6.874, 6.479], [7.733, 1.485, 3.99], [13.055, 4.781, 3.36], [10.159, 13.081, 0.836], [2.497, 12.57, 11.841], [14.782, 14.563, 9.052], [0.738, 10.799, 8.605], [8.655, 2.451, 8.05], [12.804, 9.14, 9.351], [2.347, 2.093, 0.5], [3.183, 2.255, 4.62], [9.022, 9.005, 8.08], [4.784, 10.608, 8.562], [12.302, 8.147, 13.294], [11.256, 5.413, 8.236], [6.949, 7.777, 0.471], [12.838, 3.75, 12.292], [1.818, 7.381, 3.393], [8.266, 5.253, 11.09], [0.94, 14.063, 3.149], [14.235, 13.961, 0.123], [12.14, 2.203, 6.471]]}}, "run_times": ["melt and quench on a learned NEP in LAMMPS, and an anneal on PET-MAD-S 1.6, 6 runs (100 atoms): 1,149 to 1,478 s each on 4 vCPUs (AMD EPYC).", "r²SCAN+rVV10 relaxation in VASP, 6 runs (100 atoms): 666 to 1,457 s each on 16 vCPUs (AMD EPYC, Intel Xeon).", "r²SCAN response to a field in VASP, with no result, 3 runs: 101 to 11,066 s each on 16 vCPUs (AMD EPYC).", "r²SCAN+rVV10 elastic constants in VASP, 6 runs (100 atoms): 850 to 1,960 s each on 16 vCPUs (AMD EPYC, Intel Xeon).", "HSE06 levels in VASP, 4 runs (100 atoms): 148 to 281 s each on 16 vCPUs (AMD EPYC, Intel Xeon).", "r²SCAN optical spectrum in VASP, 4 runs (100 atoms): 538 to 921 s each on 16 vCPUs (AMD EPYC, Intel Xeon).", "r²SCAN response to a field in VASP (100 atoms): 6,240 s on 16 vCPUs (AMD EPYC).", "r²SCAN+rVV10 force constants in VASP (100 atoms): 774 s on 16 vCPUs (AMD EPYC)."]}